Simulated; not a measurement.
{"series": "La in the voids of amorphous Ta–Si–N with about 2.5 to 3 Ta to each Si", "what_changes": "the share of N", "about": "These values are gathered from the members' own records, and the series may have further members that aren't given here. A pair of members is compared in the methods that have both. The methods disagree on it if two put it in opposite orders, each by more than any stated margin, and it's otherwise too close to tell if one is within that margin. Signs are counted likewise. A percentage is null where the mean size is within the margin. Agreement between methods doesn't show that they're right.", "quantities": [{"quantity": "the mean solution energy of an extra atom that was put into a void, against its element, in eV", "methods_and_checks": ["Plane-wave PAW DFT, on paths that a learned potential proposed, in cells of 100 to 120 atoms that learned potentials quenched. The other methods are single points on them, and PBEsol's and RPBE's are scaled to their own volumes. This missed its check. It rests on three loose measurements of Cu's activation energy, with a mark of 25% on average. The last probably includes the energy of solution, and our mean top over the element is 58% under it. We found no value that we could use for amorphous Ta–N, Ta–Si–N, Ti–Si–N, W–N or a carbide. In 32 scored cases in metallic glasses the same barrier was on average 53% off, and too low in all. So these single hops' barriers and rates shouldn't be taken for those of long-range diffusion. No solution energy was checked. Sites differ, so in nitrides and carbides a case's mean solution energy has a standard error of about 0.24 eV (34% of its typical size), and its mean barrier one of 0.23 eV (18%). In other hosts those are 0.16 eV (26%) and 0.18 eV (16%)."], "members": [{"member": "amorphous Ta₇₅Si₂₅", "note": "In 5 of 6 places it took a host atom's site. Its record has doubts on 1 of 6 places.", "r²SCAN": 3.23, "PBEsol": 2.89, "RPBE": 2.99}, {"member": "amorphous Ta₅₀Si₂₀N₃₀", "note": "In 2 of 6 places it took a host atom's site. Its record has doubts on 2 of 6 places.", "r²SCAN": 0.88, "PBEsol": 0.6, "RPBE": 0.83}, {"member": "amorphous Ta₃₆Si₁₄N₅₀", "note": "Its record has doubts on 3 of 6 places.", "r²SCAN": -1.4, "PBEsol": -1.99, "RPBE": -1.18}], "agreement": {"margin": 0.05, "all methods": {"on_each_member's_sign": {"agree": 3, "disagree": 0}, "on_each_pair's_order": {"agree": 3, "disagree": 0}}, "PBEsol against r²SCAN": {"on_each_member's_sign": {"agree": 3, "disagree": 0}, "on_each_pair's_order": {"agree": 3, "disagree": 0}, "mean_difference": -0.403, "mean_absolute_difference_as_percent_of_the_mean_size": 22.0, "mean_absolute_difference_in_changes_between_members_as_percent_of_their_mean_size": 6.7}, "RPBE against r²SCAN": {"on_each_member's_sign": {"agree": 3, "disagree": 0}, "on_each_pair's_order": {"agree": 3, "disagree": 0}, "mean_difference": -0.0233, "mean_absolute_difference_as_percent_of_the_mean_size": 9.3, "mean_absolute_difference_in_changes_between_members_as_percent_of_their_mean_size": 9.9}}}, {"quantity": "the mean barrier of the lowest single hop that was found from where it came to rest, in eV", "methods_and_checks": ["Plane-wave PAW DFT, on paths that a learned potential proposed, in cells of 100 to 120 atoms that learned potentials quenched. The other methods are single points on them, and PBEsol's and RPBE's are scaled to their own volumes. This missed its check. It rests on three loose measurements of Cu's activation energy, with a mark of 25% on average. The last probably includes the energy of solution, and our mean top over the element is 58% under it. We found no value that we could use for amorphous Ta–N, Ta–Si–N, Ti–Si–N, W–N or a carbide. In 32 scored cases in metallic glasses the same barrier was on average 53% off, and too low in all. So these single hops' barriers and rates shouldn't be taken for those of long-range diffusion. No solution energy was checked. Sites differ, so in nitrides and carbides a case's mean solution energy has a standard error of about 0.24 eV (34% of its typical size), and its mean barrier one of 0.23 eV (18%). In other hosts those are 0.16 eV (26%) and 0.18 eV (16%)."], "members": [{"member": "amorphous Ta₇₅Si₂₅", "note": "In 5 of 6 places it took a host atom's site. Its record has doubts on 1 of 6 places.", "r²SCAN": 2.27, "PBEsol": 2.22, "RPBE": 2.16}, {"member": "amorphous Ta₅₀Si₂₀N₃₀", "note": "4 of 6 places gave a value. In 2 of 6 places it took a host atom's site. Its record has doubts on 2 of 6 places.", "r²SCAN": 1.38, "PBEsol": 1.32, "RPBE": 1.25}, {"member": "amorphous Ta₃₆Si₁₄N₅₀", "note": "5 of 6 places gave a value. Its record has doubts on 3 of 6 places.", "r²SCAN": 3.43, "PBEsol": 3.25, "RPBE": 3.06}], "agreement": {"margin": 0.05, "all methods": {"on_each_member's_sign": {"agree": 3, "disagree": 0}, "on_each_pair's_order": {"agree": 3, "disagree": 0}}, "PBEsol against r²SCAN": {"on_each_member's_sign": {"agree": 3, "disagree": 0}, "on_each_pair's_order": {"agree": 3, "disagree": 0}, "mean_difference": -0.0967, "mean_absolute_difference_as_percent_of_the_mean_size": 4.1, "mean_absolute_difference_in_changes_between_members_as_percent_of_their_mean_size": 6.3}, "RPBE against r²SCAN": {"on_each_member's_sign": {"agree": 3, "disagree": 0}, "on_each_pair's_order": {"agree": 3, "disagree": 0}, "mean_difference": -0.203, "mean_absolute_difference_as_percent_of_the_mean_size": 8.6, "mean_absolute_difference_in_changes_between_members_as_percent_of_their_mean_size": 12.7}}}, {"quantity": "the mean energy at that hop's top, against the guest's element, in eV", "methods_and_checks": ["Plane-wave PAW DFT, on paths that a learned potential proposed, in cells of 100 to 120 atoms that learned potentials quenched. The other methods are single points on them, and PBEsol's and RPBE's are scaled to their own volumes. This missed its check. It rests on three loose measurements of Cu's activation energy, with a mark of 25% on average. The last probably includes the energy of solution, and our mean top over the element is 58% under it. We found no value that we could use for amorphous Ta–N, Ta–Si–N, Ti–Si–N, W–N or a carbide. In 32 scored cases in metallic glasses the same barrier was on average 53% off, and too low in all. So these single hops' barriers and rates shouldn't be taken for those of long-range diffusion. No solution energy was checked. Sites differ, so in nitrides and carbides a case's mean solution energy has a standard error of about 0.24 eV (34% of its typical size), and its mean barrier one of 0.23 eV (18%). In other hosts those are 0.16 eV (26%) and 0.18 eV (16%)."], "members": [{"member": "amorphous Ta₇₅Si₂₅", "note": "In 5 of 6 places it took a host atom's site. Its record has doubts on 1 of 6 places.", "r²SCAN": 5.49, "PBEsol": 5.11, "RPBE": 5.15}, {"member": "amorphous Ta₅₀Si₂₀N₃₀", "note": "4 of 6 places gave a value. In 2 of 6 places it took a host atom's site. Its record has doubts on 2 of 6 places.", "r²SCAN": 2.53, "PBEsol": 2.2, "RPBE": 2.32}, {"member": "amorphous Ta₃₆Si₁₄N₅₀", "note": "5 of 6 places gave a value. Its record has doubts on 3 of 6 places.", "r²SCAN": 2.04, "PBEsol": 1.22, "RPBE": 1.9}], "agreement": {"margin": 0.05, "all methods": {"on_each_member's_sign": {"agree": 3, "disagree": 0}, "on_each_pair's_order": {"agree": 3, "disagree": 0}}, "PBEsol against r²SCAN": {"on_each_member's_sign": {"agree": 3, "disagree": 0}, "on_each_pair's_order": {"agree": 3, "disagree": 0}, "mean_difference": -0.51, "mean_absolute_difference_as_percent_of_the_mean_size": 15.2, "mean_absolute_difference_in_changes_between_members_as_percent_of_their_mean_size": 14.2}, "RPBE against r²SCAN": {"on_each_member's_sign": {"agree": 3, "disagree": 0}, "on_each_pair's_order": {"agree": 3, "disagree": 0}, "mean_difference": -0.23, "mean_absolute_difference_as_percent_of_the_mean_size": 6.9, "mean_absolute_difference_in_changes_between_members_as_percent_of_their_mean_size": 5.8}}}]}